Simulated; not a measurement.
{"formula": "K3MoF7", "space_group": "Cm", "property": "band gap", "method": {"name": "HSE06, without phonons or spin–orbit coupling", "program": "dft", "known_error": "In our one test on a magnet of a 4d or 5d metal HSE06's gap was about 2 eV wider than the measured one, and in 44 magnetic insulators of 3d metals it missed by 0.7 eV on average."}, "notes": ["Excitations within a partly filled d shell can absorb light far below this gap.", "An atomic sphere holds only a third to three quarters of a 4d or 5d ion's spin.", "Coordinates of k are in the reciprocal axes of the conventional cell.", "The remaining notes are on the crystal's structure and ground state.", "The gap in r²SCAN+U may be too narrow, but a U on Mo or W can also open a gap in a crystal that is really a metal.", "r²SCAN+U can choose the wrong magnetic order, or give one to a crystal that really has none."], "caution": "The crystal's structure or ground state is in some doubt; see the notes after the results.", "structure": {"cell": {"a": 8.416, "b": 8.129, "c": 6.759, "beta": 124.55}, "sites": [["K", "2a", 0, 0, 0], ["K", "4b", 0.007, 0.2662, 0.517], ["Mo", "2a", 0.4595, 0, 0.9831], ["F", "2a", 0.1666, 0, 0.7637], ["F", "2a", 0.3655, 0, 0.2047], ["F", "2a", 0.6357, 0, 0.8695], ["F", "4b", 0.1379, 0.3333, 0.2296], ["F", "4b", 0.3784, 0.213, 0.7865]], "relaxed_in": "r²SCAN+U (U = 2.7 eV on Mo)", "starting_structure": "a calculated one from the Open Quantum Materials Database"}, "values": {"band_gap_eV": 3.88, "gap_type": "direct", "valence_top_at": "zone-boundary point k = (1, 0, −0.5)", "conduction_bottom_at": "zone-boundary point k = (1, 0, −0.5)", "least_direct_gap_eV": 3.88, "sizes_of_the_largest_moments_within_atomic_spheres_μB": {"Mo": 1.17}}, "ground_state": {"method": "r²SCAN+U", "program": "dft", "energy_above_hull_meV_per_atom": 0, "band_gap_eV": 3.53, "magnetic_order": "ferromagnetic", "kind_of_order_is_decided_in_this_method": false}, "notes_on_the_results": {"notes": ["Both edges belong to the majority spin.", "The remaining notes are on the crystal's structure and ground state.", "The magnetic order is undecided, since the lowest states are too close to rank with confidence."]}, "run_times": {"this_property": ["HSE06 single point with band energies, 2 runs (11 atoms, 32 k-points, bands at 4 k-points, spin-polarised): 25 to 27 s each on 16 vCPUs (AMD EPYC).", "PBEsol+U single point, 2 runs (11 atoms, 18 k-points, spin-polarised): 7 s each on 4 vCPUs (AMD EPYC).", "PBEsol+U search for the lowest filling of the orbitals (11 atoms, 18 k-points, spin-polarised, light settings): 19 s on 4 vCPUs (AMD EPYC).", "Together these used 16 vCPU-minutes."]}}